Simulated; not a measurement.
{"formula": "Ca3SnO", "space_group": "Pm-3m", "property": "point defect", "of": {"defect": "O on Sn's site"}, "method": {"name": "HSE06 supercell at one k-point, with the atoms held where r²SCAN left them after a search in PBEsol, and corrected for its size", "program": "VASP 6.6.1, with our DFT code for the band gap and the permittivities, our DFT code for the step to the valence-band top, and pydefect 0.10.1 for the correction", "known_error": "This sort of defect wasn't checked systematically, but donors' levels deeper than 0.1 eV were 0.3 eV from measured ones on average, and anion vacancies' 0.5 eV. Any check of this hybrid's levels against measurement, here or in the notes, used r²SCAN's step from the supercell's highest filled level to the valence-band top. None was repeated with the hybrid's own step, which is used here. That step is calculated in our DFT code, and is taken to be the same in VASP."}, "notes": ["Only the nearest neighbours are listed, so longer bonds may be left out.", "The values leave out spin–orbit coupling.", "The remaining notes are on the crystal's structure and ground state.", "With spin–orbit coupling a gap in r²SCAN is usually too narrow, so it needn't be nearer the real one than the gap without."], "caution": "Some of these results are doubtful; see the notes after them.", "values": {"host_band_gap_eV": 0.37, "stable_charges": [1, 0], "further_charges_may_be_stable": true, "transition_levels": [{"charges": "+1/0", "above_valence_band_eV": 0.3, "below_conduction_band_eV": 0.07}]}, "structure": {"cell": {"a": 4.817}, "sites": [["Ca", "3c", 0, 0.5, 0.5], ["Sn", "1a", 0, 0, 0], ["O", "1b", 0.5, 0.5, 0.5]], "relaxed_in": "r²SCAN", "starting_structure": "a measured one from the Crystallography Open Database"}, "ground_state": {"method": "r²SCAN", "program": "our DFT code", "energy_above_hull_meV_per_atom": 0, "magnetic_order": "none"}, "notes_on_the_results": {"notes": ["Charges from +2 to 0 were calculated, in a supercell of 50 atoms whose images lie 10.8 Å apart. There, at one mean-value k-point, away from Γ, VASP relaxed nine defect structures with PBEsol, and then, with r²SCAN, the best at each charge that the defect held. A relaxation stops, often at its first step in the second functional, once it is predicted to gain under 4 meV more in the first or 8 meV in the second, and that gain is counted. One that runs out of steps may have up to 50 meV left. The size correction (after Kumagai and Oba) uses a static permittivity of 26, from our DFT code's perturbation theory with r²SCAN. That functional gives this crystal a direct gap of only 0.14 eV, so the permittivity is a rough one, from a coarse k-mesh that avoids the points of high symmetry.", "VASP then ran HSE06 on three of the defect's structures and on the perfect cell, with the atoms held. Those are the states that were stable in r²SCAN or might become so, and the hybrid hasn't tested any other charge. The valence-band top is the perfect cell's highest level, moved by HSE06's own step from its k-point to the true top, and the gap of 0.4 eV is HSE06's by our DFT code. The step from the perfect cell's highest filled level to the valence-band top is 0.69 eV, by two HSE06 runs in our DFT code on r²SCAN's structures: the perfect supercell at its one k-point, and the crystal's own cell on a k-mesh. Having only one k-point shifts that level, usually downwards through the exact exchange, and counting the step from it cancels that error.", "As the Fermi level rises through the gap, the defect's charge goes from +1 to 0. (+1/0) lies 0.30 eV above the valence-band top and 0.07 eV below the conduction-band bottom. No negative state was found to be stable in the gap.", "Counting from the valence-band top, the study from r²SCAN's energies, in the same gap, has (+1/0) at 0.32 eV. Not all of that study's levels are settled.", "At a charge of +1, with one unpaired electron and 41% of the atoms' spin on one O and two Ca, it has 4 Ca at 2.32 Å, where Sn had 12 Ca at 3.41 Å (of which 8 Ca are now 3.90 to 4.91 Å away), and lies 1.7 Å off the site. At a charge of 0, it has 4 Ca at 2.27 to 2.32 Å, where Sn had 12 Ca at 3.41 Å (of which 8 Ca are now 3.90 to 4.99 Å away), and lies 1.9 Å off the site.", "No run was made at a negative charge, since the search stops where PBEsol shows no level of the defect's own for more electrons, so such a state isn't ruled out.", "The remaining notes are on the crystal's structure and ground state.", "In r²SCAN, a gap as narrow as this crystal's is often half the real one, or less."]}, "run_times": {"this_property": ["Our DFT code, HSE06 single point (5 atoms, 128 k-points): 9 s on 16 vCPUs (AMD EPYC).", "Our DFT code, HSE06 single point with band energies, 4 runs (5 atoms, 128 k-points, bands at 2 k-points): 16 to 19 s each on 16 vCPUs (AMD EPYC), summing to 69 s.", "Our DFT code, r²SCAN single point with band energies (5 atoms, 256 k-points, bands at 4 k-points): 5 s on 4 vCPUs (AMD EPYC).", "Our DFT code, r²SCAN DFPT permittivity and Born charges with their ground state (5 atoms, 5×5×5 k-mesh): 31 s on 4 vCPUs (AMD EPYC).", "Our DFT code, r²SCAN DFPT Γ-point phonons with their ground state (5 atoms, 5×5×5 k-mesh): 1.7 min on 4 vCPUs (AMD EPYC).", "pydefect, finite-size charge corrections, 8 runs: 2 to 3 s each on 4 vCPUs, summing to 18 s.", "Our DFT code, HSE06 single point of the perfect supercell for the step to the valence-band top (50 atoms, 1 k-point): 22 s on 16 vCPUs (Intel Xeon).", "Our DFT code, HSE06 single point with band edges for the step to the valence-band top (5 atoms, 125 k-points): 9 s on 16 vCPUs (Intel Xeon).", "Its runs, timed or not, include those on the perfect crystal, and the semilocal search for the defect's structures."]}}